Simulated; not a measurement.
{"formula": "YAl2", "space_group": "Fd-3m", "property": "the thermal expansion, the Grüneisen parameter, and the volume and bulk modulus when warm", "method": {"name": "quasi-harmonic phonons, starting from the crystal as relaxed in r²SCAN", "program": "The DFT code; the learned potential PET-OMAD; the learned potential PET-MAD; the learned potential PET-OMat", "settings": {"functional": "PBEsol", "axes": false}, "run_in": "PBEsol", "by_quantity": ["bulk modulus: PBEsol, Reuss's bound at 300 K, on the crystal relaxed again in that", "Grüneisen parameter, linear thermal expansion: PBEsol, quasi-harmonic to first order, at 300 K, on the crystal relaxed again in that", "heat capacity: PBEsol, quasi-harmonic to first order, at constant pressure, with the electrons' part, if any, at 300 K, on the crystal relaxed again in that", "mean linear thermal expansion: PBEsol, quasi-harmonic to first order, on the crystal relaxed again in that"], "in_general": "Phonons at a few wavevectors are calculated with the crystal pulled and pushed, after relaxing it in the chosen functional. Grüneisen's relation gives the expansion, at the volume of 0 K. Further anharmonicity and magnetic disorder are left out. For 50 simple crystals at 300 K, PBEsol and r²SCAN were typically 5–10% off measurement, and one time in ten a quarter off (Adachi, 2009; Corruccini and Gniewek, 1961; others). The DFT code gives the forces and stresses. Our own scripts take the compliance and the phonons by finite differences, and sum over the modes. Learned potentials, on structures that they relaxed, usually guide the choice of wavevectors and swelling.", "caveats": ["Learned potentials only chose its wavevectors and screened its stability.", "This first-order formula was chosen here over the full quasi-harmonic one because it matched measured expansions better, and this crystal may have been among those compared."]}, "structure": {"origin_choice": 2, "cell": {"a": 7.855}, "sites": [["Y", "8a", 0.125, 0.125, 0.125], ["Al", "16d", 0.5, 0.5, 0.5]], "relaxed_in": "r²SCAN", "starting_structure": "a calculated one from the Materials Project"}, "values": {"mean_linear_thermal_expansion_at_300_K_by_PBEsol_in_10⁻⁶/K": 11.4, "mean_linear_thermal_expansion_from_300_to_1000_K_by_PBEsol_in_10⁻⁶/K": 12.1, "mean_Grüneisen_parameter_at_300_K_by_PBEsol": 1.45, "thermal_pressure_coefficient_at_300_K_by_PBEsol_in_MPa/K": 2.81, "Reuss_bulk_modulus_at_300_K_by_PBEsol_in_GPa": "80.8 (and 84.1 at 0 K without vibrations)", "heat_capacity_at_constant_pressure_at_300_K_by_PBEsol_in_J/(K·mol_of_atoms)": 23.6, "volume_at_300_K_with_vibrations_by_PBEsol_in_Å³_per_atom": "20.08 (and 19.84 without them)", "mean_linear_thermal_expansion_at_300_K_in_the_full_quasi-harmonic_approximation_by_PBEsol_in_10⁻⁶/K": 11.9, "share_of_the_positive_part_of_the_expansion_at_300_K_that_modes_with_a_negative_Grüneisen_parameter_cancel_by_PBEsol_in_%": 0}, "notes_on_the_results": {"notes": ["Thermal expansion, quasi-harmonic to first order, in the DFT code with PBEsol, after relaxing the crystal again in that method, to 19.84 Å³ per atom. The phonons are frozen waves at 2 special wavevectors, in supercells of up to 12 atoms, with the crystal pulled and pushed by up to 0.8%. The wavevectors were chosen by the learned potentials PET-OMAD and PET-MAD, which give 12.8 and 12.7 × 10⁻⁶/K for the mean coefficient, on structures that the potentials relaxed and DFT didn't. In our tests such a set typically missed a denser one's mean coefficient by 1%, and one time in ten by 4%.", "At 300 K the mean linear coefficient is 11.4 × 10⁻⁶/K. The mean coefficient is 6.3 at 100 K, 10.2 at 200 K, 11.8 at 400 K, 12.1 at 500 K, 12.3 at 700 K, 12.4 at 1000 K and 12.4 at 1300 K, and averages 12.1 from 300 to 1000 K. The modes and the stiffness are kept as at 0 K, so a real crystal's coefficient usually rises further when hot.", "At 300 K the coefficient is the mean Grüneisen parameter, 1.45, times the heat capacity, 1.94 J/(K cm³), over three times the bulk modulus, 82.6 GPa by Reuss's bound, all at the volume that zero-point motion gives at 0 K. The first two multiply to the thermal pressure coefficient, by which the pressure rises at fixed volume: 2.81 MPa/K. The full quasi-harmonic approximation, which lets the crystal soften as it swells and here, as a simplification, takes each frequency as a straight line in the strain, gives 11.9 × 10⁻⁶/K, which is no surer.", "The lowest third of the modes, at 131 cm⁻¹ on average and with 88% of their kinetic energy on Y, have a Grüneisen parameter of 1.27, and add 3.4 × 10⁻⁶/K to the mean coefficient. For the middle third (206 cm⁻¹, 92% on Al) those are 1.54 and 4.0, and for the highest (283 cm⁻¹, 96% on Al) 1.65 and 3.9. In our test, a finer set of wavevectors typically moved such a parameter by under 0.1, but by up to 0.4, and a frequency by up to 6%. No mode at these wavevectors has a negative Grüneisen parameter.", "Zero-point motion changes the static crystal's volume by +0.57%, and warming to 300 K by a further +0.66%, which makes 20.08 Å³ per atom. That takes the bulk modulus from the static crystal's 84.1 GPa to 80.8. The heat capacity at 300 K is 23.2 J/(K·mol of atoms) at constant volume, and 23.6 at constant pressure. Of each, 0.4 is the electrons'.", "The calculated modes' frequencies follow, in cm⁻¹ at the volume of 0 K, with each one's Grüneisen parameter under an even pressure in brackets. At L, which stands for 50.0% of the zone: 2 × 111 (1.50), 2 × 134 (1.04), 140 (1.22), 149 (1.29), 2 × 177 (1.55), 185 (1.37), 2 × 229 (1.60), 2 × 230 (1.62), 231 (1.74), 2 × 284 (1.69), 298 (1.55), 369 (1.72). At X, which stands for 50.0% of the zone: 2 × 114 (1.72), 2 × 142 (1.17), 2 × 144 (0.90), 2 × 169 (1.48), 2 × 224 (1.46), 2 × 235 (1.80), 2 × 239 (1.62), 2 × 265 (1.50), 2 × 342 (1.64).", "In DFT the crystal is stable at the wavevectors that were calculated, near the volume that zero-point motion gives it, and hasn't been tested elsewhere. The electrons are smeared by 0.25 eV, which can hide an instability that comes from states near the Fermi level. The crystal is stable throughout the zone in the learned potentials PET-OMAD, PET-MAD and PET-OMat, on structures that the potentials relaxed and DFT didn't. Left out are defects, melting and other changes of phase, and any anharmonicity beyond the modes' shift with strain."], "on_the_method": {"caveats": ["The wavevectors were chosen by the learned potentials PET-OMAD and PET-MAD, which give 12.8 and 12.7 × 10⁻⁶/K for the mean coefficient, on structures that the potentials relaxed and DFT didn't. In our tests such a set typically missed a denser one's mean coefficient by 1%, and one time in ten by 4%.", "For the middle third (206 cm⁻¹, 92% on Al) those are 1.54 and 4.0, and for the highest (283 cm⁻¹, 96% on Al) 1.65 and 3.9. In our test, a finer set of wavevectors typically moved such a parameter by under 0.1, but by up to 0.4, and a frequency by up to 6%."]}}, "run_times": {"this_calculation": ["PBEsol single point, 18 runs: from 4 s (6 atoms, 4×4×4 k-mesh) to 35 s (12 atoms, 108 k-points) on 4 vCPUs (Intel Xeon), summing to 5.4 min.", "PBEsol relaxation (6 atoms, 7×7×7 k-mesh, 4 steps): 7 s on 4 vCPUs (Intel Xeon).", "The learned potential PET-OMAD, relaxation, and quasi-harmonic phonons in supercells (6-atom unit cell): 30 s on 4 vCPUs (AMD EPYC).", "The learned potential PET-MAD, relaxation, and quasi-harmonic phonons in supercells (6-atom unit cell): 40 s on 4 vCPUs (AMD EPYC).", "The learned potential PET-OMat, relaxation, and quasi-harmonic phonons in supercells (6-atom unit cell): 31 s on 4 vCPUs (AMD EPYC).", "Together these used 29 vCPU-minutes."]}}